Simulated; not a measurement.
{"formula": "Ba2AlRuO6", "space_group": "Fm-3m", "property": "lattice thermal conductivity", "of": {"temperature_K": 300}, "method": {"name": "the phonons' Boltzmann equation with three-phonon, four-phonon and isotope scattering but none by spins, and wave-like tunnelling between branches, on forces from r²SCAN", "program": "The DFT code, phono3py 4.13 and FourPhonon 1.3, with our own scripts for the force constants", "known_error": "In our test of r²SCAN near 300 K on 44 crystals that are bonded in three dimensions, it lay typically 13% above single crystals' measured values and 50% above polycrystals', and one in ten was off by a factor of 2. None of those was a metal or a magnet, or held hydrogen."}, "notes": ["The crystal is taken as perfectly ordered, and any mixing of its elements on one kind of site, as in a solid solution, would usually lower the conductivity, and greatly if their masses differ widely.", "The conductivity is a mean over directions, for the perfect lattice as it is at 0 K, whether or not that survives to this temperature.", "The force constants were fitted to the forces in 26 randomly displaced supercells, with Born charges found by perturbation theory with PBEsol+U, on the crystal as relaxed in that, with a U of 3.5 eV on Ru.", "The strongest bonds set the cubic forces' share, which says little of a loosely held atom.", "The carriers' medians are weighted by the heat that each mode carries, and that of the free path needn't be the product of the other two. These medians follow whichever modes still carry the heat, so more scattering can raise them.", "Branches are counted from the lowest at each wavevector.", "The phonons' mesh has 729 wavevectors, and a listed mode's share of the heat is that of all its equivalent wavevectors together. The modes nearest Γ also stand for the longer waves that the mesh misses, so their shares, and those of the lowest frequencies, depend on the mesh.", "Tunnelling between branches is in the conductivity, and is left out of the shares of the heat and of the medians.", "The heat capacity and the diffusivity too are the vibrations' alone.", "Wavevectors q are in the reciprocal axes of the conventional cell.", "The remaining notes are on the crystal's structure and ground state.", "r²SCAN can choose the wrong magnetic order, or give one to a crystal that really has none."], "caution": "The crystal's structure or ground state is in some doubt; see the notes after the results.", "structure": {"cell": {"a": 7.894}, "sites": [["Ba", "8c", 0.25, 0.25, 0.25], ["Al", "4a", 0, 0, 0], ["Ru", "4b", 0.5, 0.5, 0.5], ["O", "24e", 0.2485, 0, 0]], "relaxed_in": "r²SCAN", "starting_structure": "a calculated one from the Alexandria database"}, "values": {"conductivity_W_per_m_K": 8.5, "isotopically_pure_conductivity_W_per_m_K": 8.6, "conductivity_in_100_nm_grains_W_per_m_K": 5.2, "frequency_below_which_heat_is_carried_in_100_nm_grains_cm-1": {"50%": 98, "90%": 323}, "percent_of_heat_by_the_lowest_three_branches_in_100_nm_grains": 65, "lattice_thermal_diffusivity_mm2_per_s": 3.1, "isochoric_heat_capacity_MJ_per_m3_K": 2.7, "heat_carriers": {"median_free_path_nm": 53, "median_speed_km_per_s": 3.6, "median_lifetime_ps": 9.7, "percent_of_heat_capacity_that_carries_half_the_heat": 0.58}, "frequency_below_which_heat_is_carried_cm-1": {"50%": 62, "90%": 261}, "percent_of_heat_by_frequency_cm-1": {"0 to 50": 19, "50 to 100": 51, "100 to 150": 12, "150 to 200": 2, "200 to 250": 4, "250 to 300": 4, "300 to 350": 3, "over 350": 4}, "percent_of_heat_by_branch": {"1": 20, "2": 32, "3": 28, "4": 1, "5": 1, "6": 2, "7 to 30": 17}, "modes_that_carry_the_most_heat": [{"branch": 3, "at": "q = (1/9, 1/9, 1/9)", "equivalent_wavevectors": 8, "frequency_cm-1": 57, "speed_km_per_s": 6.7, "lifetime_ps": 40, "percent_of_heat": 14.8}, {"branch": 1, "at": "q = (2/9, 0, 0)", "equivalent_wavevectors": 6, "frequency_cm-1": 40, "speed_km_per_s": 4.1, "lifetime_ps": 76, "percent_of_heat": 7.5}, {"branch": 2, "at": "q = (2/9, 0, 0)", "equivalent_wavevectors": 6, "frequency_cm-1": 40, "speed_km_per_s": 4.1, "lifetime_ps": 76, "percent_of_heat": 7.5}, {"branch": 2, "at": "q = (2/9, 2/9, 0)", "equivalent_wavevectors": 12, "frequency_cm-1": 56, "speed_km_per_s": 3.9, "lifetime_ps": 45, "percent_of_heat": 6.6}, {"branch": 2, "at": "q = (1/3, 1/9, 1/9)", "equivalent_wavevectors": 24, "frequency_cm-1": 62, "speed_km_per_s": 3.6, "lifetime_ps": 22, "percent_of_heat": 5.0}, {"branch": 3, "at": "q = (1/3, 1/9, 1/9)", "equivalent_wavevectors": 24, "frequency_cm-1": 98, "speed_km_per_s": 5.2, "lifetime_ps": 6.1, "percent_of_heat": 3.0}, {"branch": 3, "at": "q = (2/9, 2/9, 0)", "equivalent_wavevectors": 12, "frequency_cm-1": 87, "speed_km_per_s": 5.7, "lifetime_ps": 9.4, "percent_of_heat": 2.9}, {"branch": 1, "at": "q = (1/3, 1/9, 1/9)", "equivalent_wavevectors": 24, "frequency_cm-1": 57, "speed_km_per_s": 3.6, "lifetime_ps": 9.2, "percent_of_heat": 2.2}], "heat_capacity_weighted_anharmonic_linewidth_percent_of_frequency": 2.2, "cubic_forces_at_classical_thermal_displacements_percent_of_harmonic": 16, "four_phonon_percent_of_heat_carrying_phonons_scattering": 5, "tunnelling_percent_of_conductivity": 5}, "ground_state": {"method": "r²SCAN", "program": "dft", "energy_above_hull_meV_per_atom": 28, "magnetic_order": "antiferromagnetic"}, "notes_on_the_results": {"notes": ["The forces are those of the antiferromagnetic state that was calculated, at 0 K. Its spins then have less symmetry than the crystal, so the fit averages the force constants over their domains, and misses the harmonic forces by 1.5%. Heat that the spins carry is left out, and so is their scattering of phonons. That scattering would lower the lattice's part, above all where the spins are disordered. In our test at 300 K, MnF₂, MnO and MnTe, and NiO and Fe₂O₃ with a U, came out at 0.7 to 1.4 times their measured conductivities, but Cr₂O₃ at 3.4 times.", "The conductivity would be 5% higher without four-phonon scattering, and 1% lower in the relaxation-time approximation.", "Our own correction for the longest sound waves, which phono3py's mesh samples poorly, gives 16% of the conductivity.", "The grains' walls are taken to scatter every phonon. The conductivity in grains includes 0.45 W/(m K) of tunnelling, which was calculated again with the walls' scattering added to the modes' widths.", "Tunnelling isn't calculated again for the mean values without four-phonon scattering and with one isotope of each element, but is held at 0.46 W/(m K).", "By the fitted force constants, the lowest optical mode at Γ is 142 cm⁻¹, with 100% of its kinetic energy on Ba; and the lowest mode of the waves that double the cell, at L, is 105 cm⁻¹, moving the atoms mostly across the wavevector, with 75% of its kinetic energy on Ba and 16% on Ru. A mode can be low because its atoms are heavy, so these shares needn't show which atom is held most loosely.", "A separate calculation of its harmonic spectrum, by frozen waves, found no imaginary mode at its own wavevectors.", "The remaining notes are on the crystal's structure and ground state.", "The crystal lies 28 meV per atom above another structure of this formula, one from our own calculations in space group P-3m1.", "Without a U, the gap in r²SCAN of a compound with moments on an open d shell can be several times too narrow.", "The ground state leaves out spin–orbit coupling, which is strong on Ru, and can change or remove the moments, and with them the order and any gap."]}, "run_times": {"this_property": ["Drawing of randomly displaced supercells: 1 s on 4 vCPUs (AMD EPYC).", "r²SCAN single point, 30 runs (spin-polarised): from 16 s (60 atoms, 2×2×2 k-mesh) to 61 s (100 atoms, 12 k-points) on 16 vCPUs (AMD EPYC), summing to 17 min.", "PBEsol+U single point, 3 runs (20 atoms, spin-polarised): from 8 s (36 k-points) to 25 s (256 k-points) on 4 vCPUs (AMD EPYC), summing to 52 s.", "PBEsol+U relaxation (20 atoms, 72 k-points, spin-polarised, 5 steps): 7 s on 16 vCPUs (AMD EPYC).", "PBEsol+U single point with band energies, 2 runs (20 atoms, 150 k-points, spin-polarised): 12 s (bands at 19 k-points) and 17 s (bands at 80 k-points) on 16 vCPUs (AMD EPYC).", "PBEsol+U single point with band energies (20 atoms, 150 k-points, bands at 6 k-points, spin-polarised): 19 s on 4 vCPUs (AMD EPYC).", "PBEsol+U DFPT permittivity and Born charges with their ground state (20 atoms, 96 k-points, further k-points of its own for the field's response, spin-polarised): 44 s on 16 vCPUs (AMD EPYC).", "phono3py and FourPhonon, phonon Boltzmann transport with three-phonon scattering and randomly sampled four-phonon processes, after a fit of force constants to given forces (10 atoms, 729 three-phonon q-points): 63 s on 16 vCPUs (AMD EPYC).", "Together these used 5.1 vCPU-hours."]}}